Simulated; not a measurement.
{"formula": "V2MnIr3", "space_group": "Cmmm", "property": "Mössbauer parameters", "of": {"nucleus": "193Ir"}, "method": {"name": "r²SCAN", "program": "dft", "known_error": "These runs use the DFT code's usual PAW data, as the ground state did."}, "notes": ["The hyperfine field rests on the calculated magnetic order, leaves out its orbital and dipolar parts, which can be as large, and isn't given as a value. It has hardly been tested at this nucleus, and may be several times off.", "Spin–orbit coupling is left out, which can move the gradients at and beside Ir. In our tests it moved some heavy elements' by next to nothing, and Bi's in Bi₂Se₃ by over half.", "The gradients are those of the magnetic state, whose order, uneven filling of the orbitals or slight distortion can give a site a gradient or an asymmetry that the structure's symmetry forbids.", "The remaining notes are on the crystal's structure and ground state.", "r²SCAN can give a metal moments that are too large, or that the real one lacks, and can choose the wrong order."], "structure": {"cell": {"a": 3.894, "b": 11.737, "c": 3.6}, "sites": [["V", "4i", 0, 0.3322, 0], ["Mn", "2a", 0, 0, 0], ["Ir", "2c", 0.5, 0, 0.5], ["Ir", "4j", 0, 0.1674, 0.5]], "relaxed_in": "r²SCAN", "starting_structure": "a calculated one from the Alexandria database"}, "values": {"sites": {"Ir1": {"isomer_shift_mm_per_s": 0.98, "quadrupole_splitting_mm_per_s": 1.79, "Vzz_1e21_V_per_m2": 11.6, "asymmetry": 0.15, "Vzz_axis": "along c", "contact_hyperfine_field_T": null}, "Ir2": {"isomer_shift_mm_per_s": 1.17, "quadrupole_splitting_mm_per_s": 1.69, "Vzz_1e21_V_per_m2": 11.0, "asymmetry": 0.11, "Vzz_axis": "along c", "contact_hyperfine_field_T": null}}, "mean_isomer_shift_mm_per_s": 1.11}, "ground_state": {"method": "r²SCAN", "program": "dft", "energy_above_hull_meV_per_atom": 11, "magnetic_order": "ferrimagnetic"}, "notes_on_the_results": {"notes": ["The parameters are for atoms at rest. Velocities are for the γ ray of 73 keV. The splitting has the sign of eQVzz, for the ground level's tabulated quadrupole moment Q of +751 mb (Stone, IAEA, INDC(NDS)-0833, 2021). A site's number counts its element's sites in the structure's order.", "At Ir1 the calculation gives a contact hyperfine field of −43.1 T, counted as positive along the crystal's net spin moment.", "At Ir2 the calculation gives a contact hyperfine field of −2.4 T, counted as positive along the crystal's net spin moment.", "By Löwdin's projections in the DFT code, Ir1's d orbitals hold 8.02 electrons, and dxy + dx²−y² − (dxz + dyz)/2 − dz² is −0.06, with z along the axis of Vzz; Ir2's d orbitals hold 7.99 electrons, and dxy + dx²−y² − (dxz + dyz)/2 − dz² is −0.06, with z along the axis of Vzz. These counts move charge from anions to cations, so they compare only between sites with like neighbours, and to about 0.03 electron. A positive imbalance makes Vzz more positive, but uneven p orbitals, which aren't counted, often outweigh it.", "The isomer shift is against Ir metal, from the density at the nucleus by a straight line that is fitted to the measured shifts of 7 sites. So few sites make the known error itself unsure, and five of them are complex ions, which we calculated in salts of our own choice."]}, "run_times": {"this_property": ["r²SCAN single point with electric field gradients (6 atoms, 4,800 k-points, spin-polarised): 49 s on 16 vCPUs (Intel Xeon).", "r²SCAN single point with electric field gradients on a coarser k-mesh as a check (6 atoms, 2,304 k-points, spin-polarised): 1.8 min on 4 vCPUs (Intel Xeon).", "r²SCAN single point (6 atoms, 1,080 k-points, spin-polarised): 74 s on 4 vCPUs (AMD EPYC).", "Together these used 25 vCPU-minutes."]}}